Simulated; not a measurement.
{"subject": "A step of wet etching: the Ga–As bond of Ga(OH)₂(H₂O)–AsH₂, attacked in water by water, with 6 further water molecules", "context": "The cluster is a free molecule that stands for one site of GaAs, with no lattice to hold it. A metal starts with at most four neighbours here, fewer than it has in many solids, and so may react far more easily than its film. Its levels include its uptake of water, which is taken to be fast, so they aren't like for like with a nonmetal's. It can take up only the case's own few waters, which it shares with any second metal, so it may still have too few. The etchant is met in rinses and every aqueous bath. Clusters and etchants are crossed systematically, so this needn't be a workable etch, and one step's rate isn't a film's etch rate.", "cluster_smiles": "[OH][Ga:1]([OH])(<-[OH2])[AsH2:2]", "etchant_smiles": "[OH2:3]", "numbered_atoms": "1 is the centre, 2 leaves it, and 3 or an atom like it attacks. Protons on N, O, S and halogens are free to move, so the names are of the starting forms.", "total_charge": 0, "method": {"search": "A learned potential (OrbMol-v2), with a correction for the solvent that we fitted to DFT, searched at random for the complexes, intermediates and saddles, with protons passing directly or by way of the other molecules. It kept only paths on which the named etchant breaks the named bond, though a water may bind the centre too, and which leave the cluster's other bonds whole. So an attack by another of the molecules, on another bond or on a capping group may be faster. Most of that search ran on a quicker network that we taught to copy the potential, which then refined the lowest. A second search tried more of the waters on each metal, and other ways of sharing them and their protons, at the minima and saddles of the likelier paths, and a third did so again at those that then seemed to decide the barrier. DFT converged those that seemed clearly lower, and ωB97M-V chose among them. B3LYP-D4 binds each of a metal's ligands about 10 kJ/mol more weakly than ωB97M-V. That, and its liking for H₃O⁺, were then allowed for in choosing those forms, the paths and the side wells. All structures are closed shells, so no path by way of radicals, or of the solid's own electrons and holes, was searched.", "structures_and_vibrations": "B3LYP-D4 in PySCF, in a C-PCM continuum of water with SMD's radii (but at least 2 Å for metals), then converged the lowest candidates, followed each saddle downhill to both its ends by relaxations in short steps, and gave the vibrations, by differences of its forces. Its basis is def2-SVP on H to F, and def2-TZVP on heavier atoms without the main groups' f functions, with diffuse functions on N, chalcogens and halogens. Every structure, vibration and energy here is from DFT or beyond. ", "energies": "Final energies are single points by PySCF, in the def2-TZVPD basis with density fitting, in SMD's continuum of water at 25 °C, with SMD18's radii for Br and I and at least 2 Å for each metal. Elements past Kr have def2's scalar-relativistic core potentials, and there is no other relativity, no spin–orbit coupling and no counterpoise correction. The second continuum is C-PCM, with 1.2 times the van der Waals radii (1.32 Å for H, and at least 2.4 Å for metals) and no surface tensions. The values in a vacuum are on the same structures. There most ions with two or more negative charges don't bind their last electrons, which only the basis holds in. CCSD(T) is a composite estimate of its basis limit in a vacuum, with ωB97M-V's solvation energy added: Hartree–Fock in quadruple zeta, MP2's correlation extrapolated from triple and quadruple zeta (both by PySCF), and Psi4's DLPNO-CCSD(T) less its local MP2 in triple zeta, with its normal cut-offs, but for a tight one on pairs and looser ones on triples. The bases are jun-cc-pV(n+d)Z for H, B to F and Al to Cl, cc-pwCVnZ for the d block, and aug-cc-pwCVnZ less its highest diffuse shell for the heavier p block, with core potentials from Cu on. The d block's outer cores and the heavier p block's d shells are correlated, and other cores are frozen. On 14 small reactions of ours, the local approximation was 0.014 eV (0.6% of their mean size) from canonical CCSD(T) on average, and at most 0.04 eV (3%), and bound every complex a little too weakly.", "charges_and_bond_orders": "Charges, Wiberg's bond orders (both in intrinsic atomic orbitals) and frontier levels are ωB97M-V's in SMD. Atoms are numbered by their lines in that point's own structure, and angles are in degrees.", "free_energies": "A free energy adds to each method's energy the zero-point and thermal terms of a rigid rotor and harmonic oscillator, with Grimme's free-rotor entropy for soft modes, at 1 mol/L. Each state is the lowest arrangement that was found for it, with no symmetry number or entropy of conformers, so values are for one bond. Changes of conformer and of hydrogen bonds, the moves of protons away from an intermediate's centre or within the reactants' and products' complexes, and a metal's uptake of water are all taken to be fast.", "barriers_and_rates": "The barrier is the largest rise in free energy along the path, from the separate reactants, their complex, or any intermediate that is reached before that rise's top. B3LYP-D4, with estimated thermal terms, judges which minima off the path are so reached. But where such a minimum seemed deep enough to raise the barrier, and its way in lay within about 30 kJ/mol of that top, ωB97M-V at 25 °C settles it for all methods. Every method's barrier is along the path that is lowest by ωB97M-V, which needn't be its own lowest. Rates are Eyring's, with no tunnelling or recrossing. The continuum is that of pure water at 25 °C at every temperature, which is a rough stand-in for a hot or concentrated bath, and its own entropy is counted in the energy. Bringing molecules together costs a gas's entropy here, so a barrier from the separate reactants probably grows too fast with temperature, by roughly 15 kJ/mol in 100 K, and these rates give no reliable activation energy."}, "known_errors": "These calculations missed their check against measurements, in every method. On 31 measured rates of molecules in water, ωB97M-V's barriers are 13 kJ/mol (17%) off on average, which is over a hundredfold in rate. It orders 49 of 53 clearly different pairs of molecules' rates rightly, but its differences are about as far off as the measured ones are large. Against 19 etch rates of Si, Ge and their compounds, each taken as one site's barrier, it's 27 kJ/mol (30%) off, and orders only 16 of 21 clear pairs rightly, so it doesn't predict selectivities. Its 22 activation energies are 30 kJ/mol (51%) too low on average. No molecule tested an oxidation, fluoride's attack on Si, or any bond of Si or Ge but Si–O, and nothing tested HfO₂, ZrO₂, a low-k film or any III–V compound but AlN. For metals, ωB97M-V's barriers are 15 kJ/mol (29%) too low on average for eight exchanges on dissolved Al and Ga. Against nine etch rates of metals' oxides they are 44 (54%) too low, and order only 8 of 14 clear pairs rightly. In our own tests, three new searches in place of the one, with an earlier and less thorough way of following them up, moved 102 barriers by 4 kJ/mol (6%) on average, 13 of them by over 10, and by at most 26. Converging and vibrating the structures again in a triple-zeta basis on every atom moved 21 smaller cases' barriers by 1.2 kJ/mol (1.4%) on average, and by at most 4. The forces leave out the grid's response. Adding it, on a finer grid, moved 34 structures' free energies by 0.3 kJ/mol on average (0.4% of a typical barrier), and by at most 3.", "separate_reactants": {"about": "The zero of every level is the cluster alone at 1 mol/L, and the etchant together with its waters at 7.9 mol/L, which is pure water's 55.3 shared among such clusters, each in the continuum. Its metal has taken up no more water there, so the other levels include any that it then binds.", "cluster": {"centre": "Ga2", "centre's_charge": 1.08, "centre's_neighbours": [{"atoms": "Ga2–As5", "group": "AsH₂, which leaves", "length_ang": 2.428, "bond_order": 0.95, "charge": -0.14}, {"atoms": "Ga2–O1", "group": "OH", "length_ang": 1.856, "bond_order": 0.68, "charge": -0.94, "hydrogen_bonds_accepted": 0, "angle_from_the_leaving_atom": 122}, {"atoms": "Ga2–O3", "group": "OH₂", "length_ang": 2.097, "bond_order": 0.33, "charge": -0.68, "hydrogen_bonds_accepted": 0, "angle_from_the_leaving_atom": 106}, {"atoms": "Ga2–O4", "group": "OH", "length_ang": 1.854, "bond_order": 0.68, "charge": -0.94, "hydrogen_bonds_accepted": 0, "angle_from_the_leaving_atom": 123}], "highest_filled_eV": -8.891, "lowest_empty_eV": 0.555}, "etchant_with_its_waters": {"molecules": "7 H₂O", "highest_filled_eV": -11.264}}, "mechanism": "hydrolysis, in which the metal's uptake of water isn't counted as a step of its own", "lowest_path_found": [{"point": "the reactants' complex", "molecules": "AsGaH₆O₃ + 7 H₂O", "free_energy_at_25_C_kJ_per_mol": {"ωB97M-V": -6.3, "PBE0-D3(BJ)": -18.9, "r²SCAN-D4": -21.4, "LC-ωPBE-D3(BJ)": -7.3, "ωB97M-V in C-PCM": -20.7}, "energy_without_thermal_terms_by_ωB97M-V_kJ_per_mol": -78.5, "centre": "Ga2", "centre's_charge": 1.07, "centre's_neighbours": [{"atoms": "Ga2–As5", "group": "AsH₂, which leaves", "length_ang": 2.43, "bond_order": 0.96, "charge": -0.13}, {"atoms": "Ga2–O1", "group": "OH₂", "length_ang": 1.964, "bond_order": 0.46, "charge": -0.72, "hydrogen_bonds_accepted": 0, "angle_from_the_leaving_atom": 110}, {"atoms": "Ga2–O3", "group": "OH", "length_ang": 1.897, "bond_order": 0.58, "charge": -0.84, "hydrogen_bonds_accepted": 2, "angle_from_the_leaving_atom": 115}, {"atoms": "Ga2–O12", "group": "OH", "length_ang": 1.874, "bond_order": 0.64, "charge": -0.89, "hydrogen_bonds_accepted": 1, "angle_from_the_leaving_atom": 123}]}, {"point": "saddle 1", "what": "Between the two ends of its descents, H24 moves from O8 to As5.", "unstable_mode_per_cm": "1017i", "that_mode_mostly_changes": ["O8–H24", "As5–H24"], "free_energy_at_25_C_kJ_per_mol": {"ωB97M-V": 72.3, "PBE0-D3(BJ)": 50.8, "r²SCAN-D4": 46.3, "LC-ωPBE-D3(BJ)": 53.2, "ωB97M-V in C-PCM": 74.5}, "energy_without_thermal_terms_by_ωB97M-V_kJ_per_mol": 13.1, "centre": "Ga2", "centre's_charge": 1.14, "centre's_neighbours": [{"atoms": "Ga2–As5", "group": "AsH₃, which leaves", "length_ang": 2.445, "bond_order": 0.78, "charge": 0.12}, {"atoms": "Ga2–O1", "group": "OH", "length_ang": 1.875, "bond_order": 0.63, "charge": -0.9, "hydrogen_bonds_accepted": 1, "angle_from_the_leaving_atom": 111}, {"atoms": "Ga2–O3", "group": "OH", "length_ang": 1.87, "bond_order": 0.64, "charge": -0.9, "hydrogen_bonds_accepted": 1, "angle_from_the_leaving_atom": 114}, {"atoms": "Ga2–O4", "group": "OH", "length_ang": 1.885, "bond_order": 0.59, "charge": -0.84, "hydrogen_bonds_accepted": 2, "angle_from_the_leaving_atom": 108}], "other_changing_bonds": [{"atoms": "As5–H24", "length_ang": 1.688, "bond_order": 0.64}, {"atoms": "O8–H24", "length_ang": 1.357, "bond_order": 0.3}]}, {"point": "intermediate 1", "what": "an intermediate with the bond whole, and no new group other than water on the metal", "molecules": "AsGaH₈O₄ + 6 H₂O", "free_energy_at_25_C_kJ_per_mol": {"ωB97M-V": 13.1, "PBE0-D3(BJ)": 14.8, "r²SCAN-D4": 2.5, "LC-ωPBE-D3(BJ)": 6.0, "ωB97M-V in C-PCM": 22.2}, "energy_without_thermal_terms_by_ωB97M-V_kJ_per_mol": -48.8, "centre": "Ga2", "centre's_charge": 1.21, "centre's_neighbours": [{"atoms": "Ga2–As5", "group": "AsH₃, which leaves", "length_ang": 2.819, "bond_order": 0.4, "charge": 0.28}, {"atoms": "Ga2–O1", "group": "OH", "length_ang": 1.885, "bond_order": 0.58, "charge": -0.85, "hydrogen_bonds_accepted": 2, "angle_from_the_leaving_atom": 84}, {"atoms": "Ga2–O3", "group": "OH", "length_ang": 1.864, "bond_order": 0.64, "charge": -0.88, "hydrogen_bonds_accepted": 1, "angle_from_the_leaving_atom": 85}, {"atoms": "Ga2–O4", "group": "OH", "length_ang": 1.864, "bond_order": 0.64, "charge": -0.89, "hydrogen_bonds_accepted": 1, "angle_from_the_leaving_atom": 91}, {"atoms": "Ga2–O12", "group": "OH₂", "length_ang": 2.043, "bond_order": 0.38, "charge": -0.72, "hydrogen_bonds_accepted": 0, "angle_from_the_leaving_atom": 177}]}, {"point": "saddle 2", "what": "Between the two ends of its descents, Ga2–As5 breaks.", "unstable_mode_per_cm": "40i", "that_mode_mostly_changes": ["Ga2–As5"], "free_energy_at_25_C_kJ_per_mol": {"ωB97M-V": 3.3, "PBE0-D3(BJ)": 7.0, "r²SCAN-D4": -5.5, "LC-ωPBE-D3(BJ)": -0.9, "ωB97M-V in C-PCM": 6.7}, "energy_without_thermal_terms_by_ωB97M-V_kJ_per_mol": -48.9, "note": "By ωB97M-V, with the thermal terms, it lies under a neighbouring minimum, and so is no barrier from that side.", "centre": "Ga2", "centre's_charge": 1.3, "centre's_neighbours": [{"atoms": "Ga2–As5", "group": "AsH₃, which leaves", "length_ang": 3.32, "bond_order": 0.17, "charge": 0.17}, {"atoms": "Ga2–O1", "group": "OH", "length_ang": 1.871, "bond_order": 0.6, "charge": -0.86, "hydrogen_bonds_accepted": 2, "angle_from_the_leaving_atom": 76}, {"atoms": "Ga2–O3", "group": "OH", "length_ang": 1.848, "bond_order": 0.67, "charge": -0.87, "hydrogen_bonds_accepted": 1, "angle_from_the_leaving_atom": 77}, {"atoms": "Ga2–O4", "group": "OH", "length_ang": 1.847, "bond_order": 0.67, "charge": -0.88, "hydrogen_bonds_accepted": 1, "angle_from_the_leaving_atom": 84}, {"atoms": "Ga2–O12", "group": "OH₂", "length_ang": 1.97, "bond_order": 0.44, "charge": -0.72, "hydrogen_bonds_accepted": 0, "angle_from_the_leaving_atom": 175}], "other_imaginary_modes_counted_as_real_per_cm": ["8i"]}, {"point": "the products' complex", "molecules": "GaH₅O₄ + AsH₃ + 6 H₂O", "free_energy_at_25_C_kJ_per_mol": {"ωB97M-V": -5.0, "PBE0-D3(BJ)": -7.3, "r²SCAN-D4": -16.2, "LC-ωPBE-D3(BJ)": -11.1, "ωB97M-V in C-PCM": -2.1}, "energy_without_thermal_terms_by_ωB97M-V_kJ_per_mol": -57.8, "centre": "Ga2", "centre's_charge": 1.36, "centre's_neighbours": [{"atoms": "Ga2–As5", "group": "AsH₃, which leaves", "length_ang": 3.818, "bond_order": 0.03, "charge": 0.11}, {"atoms": "Ga2–O1", "group": "OH", "length_ang": 1.848, "bond_order": 0.66, "charge": -0.88, "hydrogen_bonds_accepted": 1}, {"atoms": "Ga2–O3", "group": "OH", "length_ang": 1.861, "bond_order": 0.61, "charge": -0.84, "hydrogen_bonds_accepted": 2}, {"atoms": "Ga2–O4", "group": "OH", "length_ang": 1.846, "bond_order": 0.67, "charge": -0.88, "hydrogen_bonds_accepted": 1}, {"atoms": "Ga2–O12", "group": "OH₂", "length_ang": 1.926, "bond_order": 0.48, "charge": -0.73, "hydrogen_bonds_accepted": 0}]}], "barrier": {"at_25_C_kJ_per_mol": {"ωB97M-V": 78.7, "PBE0-D3(BJ)": 69.6, "r²SCAN-D4": 67.7, "LC-ωPBE-D3(BJ)": 60.4, "ωB97M-V in C-PCM": 95.2}, "range_over_the_methods_kJ_per_mol": 34.8, "that_range_as_percent_of_ωB97M-V's_barrier": 44, "by_ωB97M-V_it_runs": "from the reactants' complex to saddle 1", "its_parts_by_ωB97M-V_kJ_per_mol": {"energy_in_a_vacuum": 116.9, "the_continuum": -25.3, "zero_point_energy": -14.9, "thermal_enthalpy": -0.7, "minus_T_times_entropy": 2.5}, "the_same_rise_by_the_structures'_B3LYP-D4_kJ_per_mol": 71.3}, "rates": [{"celsius": 25, "barrier_by_ωB97M-V_kJ_per_mol": 78.7, "log10_of_the_rate_per_second_in_pure_water": {"ωB97M-V": -1.0, "PBE0-D3(BJ)": 0.6, "r²SCAN-D4": 0.9, "LC-ωPBE-D3(BJ)": 2.2, "ωB97M-V in C-PCM": -3.9}}, {"celsius": 80, "barrier_by_ωB97M-V_kJ_per_mol": 84.5, "log10_of_the_rate_per_second_in_pure_water": {"ωB97M-V": 0.4, "PBE0-D3(BJ)": 2.5, "r²SCAN-D4": 2.8, "LC-ωPBE-D3(BJ)": 3.2, "ωB97M-V in C-PCM": -1.3}}, {"celsius": 160, "barrier_by_ωB97M-V_kJ_per_mol": 102.1, "log10_of_the_rate_per_second_in_pure_water": {"ωB97M-V": 0.6, "PBE0-D3(BJ)": 3.2, "r²SCAN-D4": 3.8, "LC-ωPBE-D3(BJ)": 3.0, "ωB97M-V in C-PCM": 0.4}}], "net_reaction": {"about": "That bond's reaction with the neutral reagent, between separate molecules in the continuum with no explicit water, each at 1 mol/L but for water, which is pure. Against eight measured equilibria, ωB97M-V's net reactions are 28 kJ/mol (109%) too favourable for the four in which HF replaces a borate's OH, and 6 (47%) off on average for the rest.", "smiles": "O + [OH][Ga]([OH])(<-[OH2])[AsH2] >> [AsH3] + [OH][Ga]([OH])([OH])<-[OH2]", "free_energy_at_25_C_kJ_per_mol": {"ωB97M-V": -3.9, "PBE0-D3(BJ)": 5.7, "r²SCAN-D4": -3.4, "LC-ωPBE-D3(BJ)": -3.9, "CCSD(T)": -2.5, "ωB97M-V in C-PCM": -4.3}, "energy_without_thermal_terms_by_ωB97M-V_kJ_per_mol": 14.1}, "starts_in_the_search": 10425, "series": ["Ga(OH)₂(H₂O) bound to an element of group V, in which what changes is the group that leaves", "M(OH)₂(H₂O)–AsH₂, in which what changes is the element M", "Ga(OH)₂(H₂O)–AsH₂ with each etchant"], "structures_ang": {"the separate cluster": ["O 1.204 1.830 0.206", "Ga 0.105 0.478 -0.433", "O -0.895 -0.061 1.330", "O -1.271 1.436 -1.225", "As 0.986 -1.588 -1.354", "H 2.050 1.479 0.519", "H -0.441 -0.756 1.840", "H -1.039 0.674 1.952", "H -1.886 0.853 -1.692", "H 1.527 -2.030 0.004", "H -0.340 -2.316 -1.146"], "the reactants' complex": ["O 1.288 0.713 -1.274", "Ga 2.103 -0.657 -0.126", "O 0.571 -1.560 0.535", "O 0.150 2.734 -0.108", "As 3.616 -2.051 -1.419", "O 0.668 1.819 2.421", "O -0.775 0.021 -2.776", "O -2.248 1.890 -1.185", "O -3.135 -0.119 0.518", "O -1.070 -0.360 2.266", "O -1.597 -1.865 -1.084", "O 2.705 0.530 1.194", "H 0.897 1.524 -0.798", "H 0.814 -2.447 0.845", "H -0.771 2.504 -0.384", "H 0.227 2.487 0.848", "H 4.856 -1.294 -0.949", "H 3.727 -3.081 -0.298", "H 0.000 1.103 2.501", "H 1.464 1.350 2.053", "H 0.577 0.405 -1.910", "H -0.706 -0.252 -3.703", "H -2.639 1.231 -0.566", "H -1.817 1.340 -1.871", "H -2.485 -0.195 1.262", "H -4.015 -0.205 0.914", "H -0.437 -0.851 1.665", "H -1.181 -0.922 3.048", "H -2.275 -1.362 -0.584", "H -0.791 -1.805 -0.506", "H -1.127 -0.764 -2.265", "H 3.408 0.140 1.734"], "saddle 1": ["O -1.522 -3.099 0.087", "Ga -1.166 -1.339 -0.453", "O -2.371 -0.648 -1.704", "O -1.436 -0.339 1.122", "As 1.177 -1.084 -1.107", "O -1.226 2.295 0.907", "O 0.620 -3.571 1.729", "O 2.562 0.373 1.149", "O 1.467 2.714 0.480", "O -1.586 1.996 -1.855", "O 1.071 2.502 -2.273", "O 0.751 -0.921 2.660", "H -1.510 -3.715 -0.662", "H -2.273 -1.082 -2.565", "H -0.152 -3.465 1.112", "H -2.256 -0.597 1.570", "H 1.235 -0.469 -2.476", "H 1.695 -2.464 -1.407", "H -1.345 1.311 1.052", "H -1.811 2.737 1.540", "H 1.941 -0.058 1.807", "H 1.369 -3.782 1.152", "H 2.180 1.284 0.967", "H 2.107 -0.281 0.050", "H 1.429 2.679 -0.505", "H 0.520 2.630 0.743", "H -1.876 1.049 -1.879", "H -1.564 2.210 -0.896", "H 0.103 2.292 -2.206", "H 1.111 3.357 -2.727", "H 0.825 -1.871 2.408", "H -0.069 -0.642 2.178"], "intermediate 1": ["O -0.716 -0.505 -0.550", "Ga 0.715 0.175 0.472", "O 0.392 1.202 1.994", "O 2.438 -0.449 0.131", "As 0.180 -2.041 2.130", "O 2.178 -1.656 -2.293", "O -1.293 3.157 -0.486", "O 1.214 0.727 -3.193", "O -0.127 -3.025 -1.367", "O -2.071 0.901 3.014", "O -2.826 1.039 0.334", "O 0.984 1.786 -0.757", "H -0.696 -0.102 -1.433", "H 0.505 2.145 1.802", "H 0.143 -3.538 -0.590", "H 2.697 -1.132 0.767", "H -1.258 -2.468 2.328", "H 0.727 -3.399 1.746", "H 2.371 -1.250 -1.407", "H 1.408 -2.237 -2.101", "H -1.675 3.531 -1.295", "H -1.923 2.441 -0.203", "H 1.858 1.118 -3.802", "H 1.576 -0.171 -2.963", "H -0.397 -2.141 -0.999", "H 0.592 -2.075 3.585", "H -2.266 1.680 3.555", "H -1.134 1.030 2.695", "H -2.148 0.393 0.016", "H -2.703 1.031 1.311", "H 1.098 1.482 -1.704", "H 0.159 2.353 -0.734"], "saddle 2": ["O -0.632 -0.533 -0.453", "Ga 0.757 0.476 0.291", "O 0.349 1.441 1.813", "O 2.450 -0.257 0.193", "As 0.214 -1.890 2.557", "O 2.317 -1.661 -2.143", "O -1.472 3.020 -1.018", "O 1.292 0.563 -3.319", "O 0.169 -3.088 -0.989", "O -2.056 1.002 2.935", "O -2.830 0.996 0.240", "O 0.904 1.880 -1.083", "H -0.696 -0.310 -1.396", "H 0.390 2.394 1.636", "H -0.189 -2.202 -0.722", "H 2.592 -0.874 0.927", "H -1.246 -2.320 2.546", "H 0.742 -3.314 2.657", "H 2.478 -1.186 -1.287", "H 1.582 -2.271 -1.912", "H -1.480 3.824 -0.477", "H -2.017 2.357 -0.516", "H 1.679 -0.287 -2.972", "H 1.955 0.920 -3.930", "H -0.526 -3.487 -1.532", "H 0.245 -1.656 4.061", "H -1.140 1.136 2.569", "H -2.068 0.079 3.232", "H -2.125 0.352 -0.014", "H -2.723 1.056 1.216", "H 1.061 1.463 -1.990", "H 0.026 2.376 -1.122"], "the products' complex": ["O 2.275 -0.618 0.721", "Ga 0.484 -0.163 0.744", "O -0.393 -0.943 -0.699", "O -0.354 -0.297 2.382", "As -0.171 -3.807 1.676", "O 1.630 2.152 -1.866", "O -2.133 2.385 0.306", "O 3.847 0.893 -0.859", "O 0.410 0.020 -3.105", "O -2.519 1.246 2.772", "O -2.795 0.203 -1.230", "O 0.368 1.720 0.354", "H 2.642 -0.676 1.616", "H -0.431 -1.910 -0.632", "H -0.398 0.234 -3.596", "H -0.494 -1.230 2.616", "H 1.129 -3.724 0.886", "H -0.078 -5.319 1.847", "H 1.200 1.454 -2.420", "H 2.497 1.754 -1.604", "H -2.367 2.069 1.214", "H -2.468 1.672 -0.292", "H 4.302 0.299 -1.475", "H 3.308 0.297 -0.270", "H 0.095 -0.384 -2.254", "H -1.027 -3.912 0.418", "H -1.719 0.658 2.681", "H -2.332 1.814 3.534", "H -1.935 -0.264 -1.064", "H -2.814 0.362 -2.186", "H -0.597 2.049 0.304", "H 0.838 1.963 -0.519"]}, "run_times": ["search by a learned potential (OrbMol-v2) plus a model of solvation (32 atoms): 863 s on 32 vCPUs (AMD EPYC).", "convergence of saddles, with the descents to their ends, by B3LYP-D4 in C-PCM water, in PySCF, 4 runs (32 atoms): 619 to 2,580 s each on 16 vCPUs (AMD EPYC, Intel Xeon).", "relaxation of the lowest candidates by B3LYP-D4 in C-PCM water, in PySCF, 3 runs (32 atoms): 802 to 1,127 s each on 16 vCPUs (AMD EPYC, Intel Xeon).", "search by a learned potential (OrbMol-v2) plus a model of solvation, 5 runs (11 to 32 atoms): 94 to 1,056 s each on 16 vCPUs (AMD EPYC).", "vibrations by B3LYP-D4 in C-PCM water, in PySCF, 5 runs (32 atoms): 797 to 1,311 s each on 32 vCPUs (AMD EPYC, Intel Xeon).", "def2-TZVPD single points in PySCF, in four functionals in SMD water, and in ωB97M-V also in C-PCM and a vacuum, 5 runs (32 atoms): 707 to 1,739 s each on 8 vCPUs (AMD EPYC).", "relaxation of the lowest candidates by B3LYP-D4 in C-PCM water, in PySCF, 5 runs (3 to 21 atoms): 17 to 242 s each on 4 vCPUs (AMD EPYC).", "vibrations by B3LYP-D4 in C-PCM water, in PySCF, 4 runs (3 to 11 atoms): 7 to 272 s each on 4 vCPUs (AMD EPYC).", "vibrations by B3LYP-D4 in C-PCM water, in PySCF (21 atoms): 243 s on 16 vCPUs (AMD EPYC).", "search by a learned potential (OrbMol-v2) plus a model of solvation, 3 runs (3 to 10 atoms): 10 to 220 s each on 4 vCPUs (AMD EPYC).", "def2-TZVPD single points in PySCF, in four functionals in SMD water, and in ωB97M-V also in C-PCM and a vacuum, 5 runs (3 to 21 atoms): 18 to 281 s each on 4 vCPUs (AMD EPYC)."]}